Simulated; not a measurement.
{"fragment": "SiH3SiH2SiH2", "formula": "Si3H7", "covered_by": "CH3CH(CH3)O*, 6 in the cell, or 4.4 a nm²", "face": "C54-TiSi₂(111)", "about": "Part of a network of reactions for the thermal atomic layer deposition of TiSi2 on itself. The slab was cut from the crystal at rev-vdW-DF2's lattice (a = 4.805, b = 8.267, c = 8.541 Å), and is 6.9 Å thick, with its lowest 42% of atoms held and Si outermost. In rev-vdW-DF2 it had the lowest surface energy of 26 endings of 9 low-index faces that aren't polar, each in its smallest cell, at chemical potentials midway between those of the film's equilibria with its two neighbouring solids. In rev-vdW-DF2's tests of this slab with Cl, CO and an adatom, a finer k-mesh than the energies' moved an energy of adsorption by up to 0.01 eV (1.1%), a wider cell (where the site was the same) by 0.006 eV (0.5%), and more held layers by 0.04 eV (3.5%), where the percentages are of those energies' mean size. The film is taken to be this form of the crystal, though it may grow in another, or be amorphous.", "method": "Plane-wave PAW DFT in our DFT code. rev-vdW-DF2 made the structures and vibrations, from starts that learned potentials proposed, and r²SCAN+rVV10, optB88-vdW and RPBE are single points on those structures. optB88-vdW is close kin to rev-vdW-DF2, so their agreement shows little. RPBE has no dispersion, so it binds large fragments too weakly, to the slab and to each other. A star marks what is adsorbed. Energies are electronic, with no zero-point energy unless they say so. PET-MAD ran with D3 dispersion. The slab is Ti24Si48, with its lowest 30 atoms held, in a cell of 1.36 nm² by 27.5 Å, with a dipole correction. Its k-mesh is 2×2 shifted for structures and 3×3 for energies, which are extrapolated from a Gaussian smearing of 0.2 eV. Each energy had a search for lower electronic states. rev-vdW-DF2's also tested for a magnet, and the other methods have spin only where it found one. In a bond or a structure the slab's atoms are marked (s) and the layer's (l), and z is from the slab's highest atom under the layer alone. Atoms count as bonded within 1.22 times the sum of their covalent radii plus 0.1 Å, and hollows of different stacking aren't told apart. Wavenumbers are with the slab held still, so by the reduced mass the stretch of a bond to one of its atoms is too low, by up to about half where that atom is much the lighter. The layer is held still too, so the stretch of a heavy atom's bond to one of its light atoms can be several times too low. The layer's copies are spectators, and whatever the equation names is added to them. Every structure has that same count, which stay whole on the slab but are arranged anew, and its energy is taken against the layer alone, as its own search arranged it, which needn't be the lowest way. What is added can squeeze the spectators into the rest of a small cell, which can cost more than on a wide face at this coverage. Only a metal atom that is added, bare or in a complex, may bond to spectators, and not if one of its ligands is their like. Any other bond to one counts as another species, and so as another step. Whether such a layer would form, or last at a process's temperature, isn't tested here.", "the_layer_alone_in_rev-vdW-DF2": {"copies_by_their_bonds": {"O to 1 Si": 3, "O to 1 Si and 1 Ti": 3}, "it_rebuilds_the_face": "It moves atoms of the slab by up to about 1.1 Å."}, "known_errors": ["Against 9 binding energies of H, O and small molecules on Ru, Rh and Ir, derived from measurements, the mean absolute error was 0.33 eV (29% of the mean size) in rev-vdW-DF2, 0.49 (43%) in r²SCAN+rVV10, 0.33 (29%) in optB88-vdW and 0.29 (25%) in RPBE. In rev-vdW-DF2, all of them were too strong. RPBE's error is mostly that of NH₃ and two alkanes, which it binds too weakly or not at all. In rev-vdW-DF2, 7 differences between them of over 0.2 eV (0.61 on average) were 25% off, and 100% had the right sign. So rev-vdW-DF2 missed our pass mark (0.2 eV and 25%, with differences under 50% off and 85% right in sign). Trends between faces are barely tested. No measured case had a halogen, a precursor or a large ligand, or was on Mo or a compound.", "That check is of clean faces. Among spectators only two values were checked, water's binding among O on Ru and CO's barrier to burning among O on Rh (with 0.44 of a layer, against the measured 0.5), and the mean absolute error was 0.18 eV (20% of the mean size) in rev-vdW-DF2, 0.33 (37%) in r²SCAN+rVV10, 0.18 (21%) in optB88-vdW and 0.27 (30%) in RPBE. These are too few for a pass.", "A lower arrangement may exist. A fragment that is no step's reactant has seldom had such a start.", "Of 161 random states and tops on covered faces, a search twice as long from another seed found one lower by over 0.1 eV for 29 (18%), by 1.12 eV at most, and only a higher one for 25. It found one for 1 of the 2 that had none.", "In 14 random cases with no spin in the narrower cells, VASP's r²SCAN+rVV10 gave the saddles' heights over their two ends within 0.008 eV of this program's on average (1.0% of their mean size), and 0.04 eV at worst."], "search": "The learned potential PET-MAD relaxed 124 starts, and then 96 changes to the lowest. Some were set aside, as one of the slab's atoms left its site (19 starts); it broke up (14 starts); a spectator rose out of contact with the slab (8 starts); it bonded to a spectator (7 starts); two spectators came within bonding distance (1 start). Another learned potential relaxed the lowest again. DFT relaxed 4 of the proposed structures.", "reaction": "3 SiH4(g) → SiH3SiH2SiH2* + 2.5 H2(g)", "its_energy_eV": {"covered": {"rev-vdW-DF2": 0.58, "r²SCAN+rVV10": 0.67, "optB88-vdW": 0.51, "RPBE": 2.22, "range": "1.71 eV, 172% of their mean size (0.16 eV without RPBE)", "signs": "agree"}, "clean": {"rev-vdW-DF2": -0.8, "r²SCAN+rVV10": -0.8, "optB88-vdW": -0.6, "RPBE": 0.43}}, "rise_from_the_clean_face_eV": {"rev-vdW-DF2": 1.38, "r²SCAN+rVV10": 1.47, "optB88-vdW": 1.11, "RPBE": 1.79, "range": "0.68 eV, 47% of their mean size (0.36 eV without RPBE)", "signs": "agree"}, "in_rev-vdW-DF2": {"bonded": "Si to 1 Si", "bonded_on_the_clean_face": "Si to 1 Si and 1 Ti; Si to 1 Ti; H to 1 Si and 1 Ti", "bonds_to_the_slab_Å": {"Si1–Si(s)": [2.39]}, "own_bonds_Å": {"Si1–H2": 1.5, "Si1–H3": 1.5, "Si1–Si4": 2.38, "Si4–H5": 1.5, "Si4–H6": 1.5, "Si4–Si7": 2.35, "Si7–H8": 1.5, "Si7–H9": 1.49, "Si7–H10": 1.5}, "bader_charge_e": -0.19, "bader_charges_e": {"Si1": 1.26, "Si4": 1.21, "Si7": 1.87}, "work_function_eV": {"the_layer_alone": 3.34, "with_it": 3.71}, "wavenumbers_cm-1": "37 65 83 93 110 153 167 263 345 381 417 440 485 496 633 643 700 740 851 860 898 919 921 2089 2107 2115 2131 2139 2151 2152", "to_the_nearest_spectators_Å": ["H3–H(l) 2.27", "H2–H(l) 2.47", "Si1–H(l) 2.74"], "structure_Å": "Si1 0.00 0.00 1.73; H2 0.37 -1.45 1.59; H3 1.27 0.78 1.72; Si4 -0.63 0.02 4.02; H5 -1.70 0.99 4.41; H6 -1.14 -1.34 4.41; Si7 1.19 0.50 5.43; H8 1.96 1.67 4.92; H9 2.13 -0.66 5.52; H10 0.73 0.82 6.82; Si(s) -1.20 0.78 -0.19; H(l) 3.25 1.74 2.30; H(l) 0.47 -3.62 2.76; H(l) -0.07 2.52 2.81"}, "notes_on_the_results": {"doubts": ["SiH3SiH2SiH2*, with the layer, moves an atom of the slab by about 1.19 Å, so it doesn't simply lie on the face as that was cut."]}, "run_times": ["a search for a fragment's layers with the learned potential PET-MAD (204 atoms): 7,792 s on 16 vCPUs (AMD EPYC).", "anneals by molecular dynamics, and relaxations with a learned potential, and not DFT (138 atoms): 134 s on one shared H100.", "relaxations with a learned potential, and not DFT, 2 runs (138 to 148 atoms): 2 to 3 s each on one shared H100.", "rev-vdW-DF2 relaxation of a slab in our DFT code, 9 runs (138 to 148 atoms): 190 to 408 s each on 16 vCPUs (AMD EPYC).", "rev-vdW-DF2 single point on a slab in our DFT code, with a search for lower electronic states, 4 runs (138 to 148 atoms): 39 to 1,095 s each on 16 vCPUs (AMD EPYC, Intel Xeon).", "a search for a fragment's poses with the learned potential PET-MAD (82 atoms): 626 s on 16 vCPUs (AMD EPYC).", "a search for a fragment's poses among spectators with the learned potential PET-MAD (148 atoms): 1,827 s on 16 vCPUs (AMD EPYC).", "r²SCAN+rVV10 single point on a slab in our DFT code, with a search for lower electronic states, 2 runs (138 to 148 atoms): 206 to 592 s each on 16 vCPUs (AMD EPYC, Intel Xeon).", "optB88-vdW single point on a slab in our DFT code, with a search for lower electronic states, 2 runs (138 to 148 atoms): 55 to 116 s each on 16 vCPUs (AMD EPYC, Intel Xeon).", "RPBE single point on a slab in our DFT code, with a search for lower electronic states, 2 runs (138 to 148 atoms): 46 to 66 s each on 16 vCPUs (AMD EPYC, Intel Xeon).", "rev-vdW-DF2 force constants of an adsorbate by finite differences in our DFT code, 2 runs (148 atoms): 443 to 538 s each on 16 vCPUs (AMD EPYC, Intel Xeon)."]}